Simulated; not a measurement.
{"material": "amorphous SiO₂/largely crystalline HfO₂ with an oxide layer of 50% Ba and 50% Mg, at 10.9×10¹⁴ cations/cm²", "family": "thinner and thicker dipole layers between amorphous silica and largely crystalline hafnia", "design": {"dopant": "Ba", "codopant": "Mg", "share": 50, "cations": 12}, "added_cations_1e14_per_cm2": {"Ba": 5.44, "Mg": 5.44}, "method": "Learned potentials made this structure. NEP89 quenched the two films, and PET-MAD relaxed them, and then, with every mass set to 25 u, melted the middle of the stack at 5000 K, held it at 3200 K for 4.5 ps, cooled it to 1400 K in 9 ps and then to 100 K, and relaxed it. r²SCAN at 500 eV (PAW, Γ point, dipole correction) then relaxed it for up to 12 steps, towards 0.12 eV/Å. Atoms tagged 0 stayed where the potentials put them, and those tagged 2 moved as one body. The undoped stacks' and crystalline oxides' values were calculated beforehand in the DFT code, with the same PAW files. A threshold shift is the vacuum step of a blank, which is the same stack with a layer of HfO₂, less this stack's. The blank's layer has as many cations as this one. What HSE06 adds to the blank is taken from a blank with eight. No cell was tested for whether bonds still join the silica to the hafnia.", "check_against_measurements": "At this dose the method failed its check. With La, Al and Y, mean shifts from the blank were 0.37 V off, where predicting no shift gives 0.29, though the three came out in the measured order. From the stack with no layer, which wasn't the check's zero, they were 0.20 V off. The measured values were interpolated or scaled from other doses, and the other elements and quantities are unchecked at this one. No measured shift was compared for Ba. Measured with Mg alone, in other stacks: −0.2 V (Ritzenthaler et al., ICICDT 2015) and −0.5 V (Sato et al., VLSI Symposium 2008), both at unknown doses.", "limits": "There is no silicon channel, gate metal or fixed charge, and the layer was put at the interface by hand. The potentials have no explicit long-range electrostatics. PET-MAD's energies favour large dipoles more than r²SCAN's do, so it probably exaggerates differences between layers. The slab's free faces can set its gap. The melt's height is fixed by an assumed volume for each oxide, which the added thickness mostly repeats.", "note": "This is one small glass. Its step scatters from glass to glass by 0.6 to 1.2 V, depending on the layer, so only the mean of many is a prediction. A state's shares are as the DFT code divides it among the atoms, and another division would give other shares.", "zero_of_the_shifts": "The blank only adds HfO₂ to HfO₂, which should shift nothing, yet its vacuum step lies 0.41 ± 0.05 V from that of the stack with no layer, for an unknown cause. So the zero of these shifts is unsure by about that much, and those from the blank were mostly more negative than the measured ones.", "threshold_shift_of_all_cells_V": {"mean": -1.386, "standard_error": 0.094, "cells": 127, "mean_from_the_stack_with_no_layer": -0.976}, "r2SCAN": {"vacuum_step_hafnia_less_silica_eV": 1.344, "slab_gap_eV": 2.785, "highest_filled_state_shares": {"O": 0.95, "Si": 0.0, "Hf": 0.04, "Mg": 0.0, "Ba": 0.0}, "lowest_empty_state_shares": {"O": 0.67, "Si": 0.23, "Hf": 0.0, "Mg": 0.06, "Ba": 0.04}, "threshold_shift_V": -2.393, "largest_force_left_eV_per_angstrom": 0.443, "dopants": {"Ba": {"effective_coordination_number": 4.4, "oxygen_bond_angstrom": 2.617, "share_of_its_oxygens_on_Si": 0.45, "share_of_its_oxygens_on_Hf": 0.5}, "Mg": {"effective_coordination_number": 3.94, "oxygen_bond_angstrom": 1.991, "share_of_its_oxygens_on_Si": 0.48, "share_of_its_oxygens_on_Hf": 0.48}}, "Si_O_Si_bridges": 43, "oxygens_on_one_Si": 10, "O_O_bonds": 0}, "structure_from_the_learned_potentials": {"cell_angstrom": [10.5, 10.5, 30.0], "elements": "O O Si O O Si O O O O Si Si O Si O O Si Si Si O Si O O O Si Si O O O O Si Si O O O O Si O O O O O Si O Si Si O Si O O O O Si O O O O O O O O Si O Si Si Si O O Si O O O O O Hf O O O O O O Hf Hf Hf Hf O Hf Hf O O O O O O O Hf O Hf O O O O O O Hf O Hf Hf O O Hf O Hf O O O O O Hf Hf Hf O O Hf O O O Hf O O O Hf Hf O O Hf O O O O Hf Hf O O Mg O Mg O Mg O O Ba O Mg Mg Ba Ba O O O Ba O O O Ba O Ba Mg", "tags": "100111001101111001110010100101000110100000010100001100010110011111110101211221212111122111112222212112211222112221221111111122221112212212112222111111111111111111111111", "positions_angstrom": [[0.895, 7.086, 13.042], [4.109, 6.675, 7.452], [1.584, 4.051, 7.975], [9.769, 0.2, 11.742], [5.15, 5.436, 14.055], [9.957, 6.781, 12.398], [2.352, 7.379, 5.698], [8.678, 5.124, 7.592], [2.801, 1.942, 10.061], [9.265, 3.679, 9.769], [1.629, 8.667, 6.419], [4.998, 6.449, 12.859], [2.384, 9.267, 12.922], [1.735, 8.917, 9.575], [7.683, 10.101, 13.184], [1.655, 8.47, 8.045], [7.398, 9.168, 8.508], [2.196, 7.823, 12.32], [8.33, 0.844, 12.408], [8.748, 6.681, 13.433], [3.836, 0.393, 6.276], [2.869, 3.189, 7.507], [3.118, 3.796, 15.239], [0.127, 3.354, 7.81], [2.849, 2.475, 14.385], [7.943, 5.652, 6.228], [7.91, 9.407, 5.408], [0.293, 9.668, 9.706], [6.96, 10.434, 7.588], [1.808, 7.765, 10.697], [5.672, 6.67, 7.871], [6.789, 10.482, 5.967], [5.194, 10.15, 5.726], [3.002, 9.877, 9.875], [3.444, 6.812, 12.514], [5.534, 3.272, 6.633], [9.538, 9.486, 10.656], [0.074, 8.82, 5.931], [6.182, 8.06, 8.567], [6.534, 6.389, 6.54], [7.602, 4.289, 5.355], [2.514, 9.981, 6.025], [3.943, 3.288, 6.277], [5.147, 0.869, 10.319], [9.007, 8.393, 6.134], [6.154, 1.943, 11.099], [3.984, 0.674, 7.882], [2.973, 6.073, 6.446], [8.116, 2.613, 7.258], [3.692, 1.853, 5.523], [1.058, 3.274, 11.443], [1.366, 4.631, 9.5], [9.042, 3.619, 8.106], [3.614, 4.779, 5.623], [7.008, 1.477, 5.322], [3.767, 4.278, 10.622], [8.846, 6.849, 5.581], [3.158, 2.578, 12.683], [10.063, 5.46, 11.436], [8.65, 8.45, 7.732], [5.913, 5.393, 8.839], [3.756, 0.746, 9.478], [7.666, 1.36, 11.008], [0.118, 4.296, 10.484], [2.785, 3.103, 11.207], [5.338, 4.742, 10.277], [5.813, 7.837, 13.033], [6.165, 3.352, 10.284], [7.038, 2.917, 6.092], [8.063, 9.528, 9.943], [1.665, 5.462, 7.197], [5.881, 2.058, 12.648], [0.366, 5.971, 24.671], [1.079, 4.087, 18.908], [2.5, 4.223, 20.535], [8.006, 7.712, 22.662], [5.286, 0.717, 22.858], [9.366, 9.597, 17.309], [8.05, 2.461, 24.617], [1.351, 9.523, 20.71], [0.361, 2.471, 24.676], [5.141, 9.422, 19.114], [2.436, 7.771, 20.531], [10.406, 5.998, 19.138], [5.101, 5.951, 19.196], [0.359, 9.474, 24.678], [6.758, 4.212, 24.244], [7.686, 7.685, 20.563], [9.061, 0.809, 19.277], [9.03, 1.999, 13.278], [6.358, 7.717, 18.896], [9.158, 5.878, 20.972], [8.006, 4.21, 22.659], [8.05, 9.458, 24.623], [5.285, 4.217, 22.854], [1.508, 7.722, 24.248], [0.036, 0.719, 22.86], [2.522, 0.728, 20.459], [2.756, 7.728, 22.662], [3.895, 2.436, 20.985], [4.773, 9.523, 17.082], [8.006, 0.709, 22.664], [5.285, 7.72, 22.856], [8.863, 2.057, 16.695], [5.157, 2.563, 19.207], [0.034, 7.722, 22.862], [4.17, 2.468, 23.143], [6.757, 7.713, 24.247], [6.566, 9.434, 20.752], [3.856, 0.878, 18.864], [1.506, 0.722, 24.252], [8.055, 5.956, 24.617], [9.421, 2.466, 23.146], [6.618, 2.458, 20.669], [5.609, 2.465, 24.671], [2.802, 9.473, 24.622], [3.882, 5.961, 20.983], [1.367, 2.447, 20.853], [7.77, 4.258, 20.533], [10.296, 9.448, 19.217], [10.389, 2.442, 19.491], [1.026, 0.774, 18.872], [3.89, 9.553, 20.891], [7.619, 0.664, 20.637], [2.757, 4.22, 22.658], [2.807, 5.972, 24.612], [2.804, 2.475, 24.62], [9.423, 5.966, 23.145], [6.598, 5.962, 20.745], [9.044, 7.611, 19.094], [1.39, 5.983, 20.615], [9.419, 9.469, 23.149], [6.755, 0.712, 24.249], [9.13, 9.419, 20.974], [5.613, 5.966, 24.668], [4.174, 5.969, 23.14], [9.152, 2.558, 21.083], [0.035, 4.217, 22.86], [1.095, 7.82, 18.861], [9.041, 4.083, 18.923], [1.511, 4.22, 24.246], [4.169, 9.469, 23.147], [5.608, 9.465, 24.675], [2.756, 0.726, 22.665], [5.025, 4.508, 15.926], [4.806, 5.998, 17.191], [7.471, 3.423, 17.269], [3.872, 4.183, 19.079], [8.076, 0.556, 17.642], [3.601, 1.192, 15.027], [6.479, 0.591, 18.812], [7.416, 4.191, 13.544], [3.799, 7.723, 19.056], [4.403, 0.933, 16.828], [7.642, 8.196, 12.796], [4.734, 10.249, 13.274], [7.832, 7.006, 16.747], [6.446, 4.283, 18.89], [5.47, 2.57, 17.147], [7.151, 4.665, 15.87], [3.039, 7.599, 16.66], [10.288, 6.033, 17.15], [1.238, 2.122, 14.307], [5.711, 5.75, 11.483], [0.546, 3.942, 16.316], [9.412, 8.084, 11.489], [10.191, 0.276, 15.384], [0.367, 1.859, 12.632]]}, "structure_after_r2SCAN": {"cell_angstrom": [10.5, 10.5, 30.0], "elements": "O O Si O O Si O O O O Si Si O Si O O Si Si Si O Si O O O Si Si O O O O Si Si O O O O Si O O O O O Si O Si Si O Si O O O O Si O O O O O O O O Si O Si Si Si O O Si O O O O O Hf O O O O O O Hf Hf Hf Hf O Hf Hf O O O O O O O Hf O Hf O O O O O O Hf O Hf Hf O O Hf O Hf O O O O O Hf Hf Hf O O Hf O O O Hf O O O Hf Hf O O Hf O O O O Hf Hf O O Mg O Mg O Mg O O Ba O Mg Mg Ba Ba O O O Ba O O O Ba O Ba Mg", "tags": "100111001101111001110010100101000110100000010100001100010110011111110101211221212111122111112222212112211222112221221111111122221112212212112222111111111111111111111111", "positions_angstrom": [[0.802, 7.044, 13.002], [4.109, 6.675, 7.452], [1.584, 4.051, 7.975], [9.669, 0.1, 11.812], [5.014, 5.112, 13.822], [9.875, 6.734, 12.344], [2.352, 7.379, 5.698], [8.678, 5.124, 7.592], [2.82, 1.93, 10.051], [9.212, 3.652, 9.745], [1.629, 8.667, 6.419], [4.87, 6.292, 12.806], [2.5, 9.063, 13.066], [1.689, 8.93, 9.587], [7.452, 9.897, 13.04], [1.655, 8.47, 8.045], [7.398, 9.168, 8.508], [2.167, 7.712, 12.325], [8.19, 0.694, 12.489], [8.65, 6.592, 13.343], [3.836, 0.393, 6.276], [2.869, 3.189, 7.507], [2.815, 4.103, 15.16], [0.127, 3.354, 7.81], [2.619, 2.804, 14.259], [7.943, 5.652, 6.228], [7.91, 9.407, 5.408], [0.247, 9.68, 9.717], [6.96, 10.434, 7.588], [1.759, 7.78, 10.703], [5.672, 6.67, 7.871], [6.789, 10.482, 5.967], [5.194, 10.15, 5.726], [2.966, 9.873, 9.858], [3.314, 6.576, 12.4], [5.534, 3.272, 6.633], [9.489, 9.445, 10.675], [0.074, 8.82, 5.931], [6.182, 8.06, 8.567], [6.534, 6.389, 6.54], [7.602, 4.289, 5.355], [2.514, 9.981, 6.025], [3.943, 3.288, 6.277], [5.179, 0.82, 10.241], [9.007, 8.393, 6.134], [6.097, 1.865, 11.142], [3.984, 0.674, 7.882], [2.973, 6.073, 6.446], [8.116, 2.613, 7.258], [3.692, 1.853, 5.523], [0.966, 3.147, 11.308], [1.325, 4.645, 9.485], [9.042, 3.619, 8.106], [3.614, 4.779, 5.623], [7.008, 1.477, 5.322], [3.709, 4.304, 10.439], [8.846, 6.849, 5.581], [3.129, 2.883, 12.634], [10.03, 5.395, 11.422], [8.65, 8.45, 7.732], [5.913, 5.393, 8.839], [3.757, 0.724, 9.487], [7.64, 1.364, 11.09], [0.077, 4.252, 10.452], [2.728, 3.157, 11.12], [5.305, 4.719, 10.251], [5.632, 7.666, 13.172], [6.1, 3.319, 10.375], [7.038, 2.917, 6.092], [8.035, 9.548, 9.93], [1.665, 5.462, 7.197], [5.746, 1.887, 12.677], [-0.076, 6.3, 24.327], [0.668, 4.45, 18.497], [2.062, 4.534, 20.173], [7.564, 8.041, 22.318], [4.844, 1.046, 22.513], [9.094, 9.912, 16.946], [7.608, 2.79, 24.272], [0.922, 9.862, 20.403], [-0.082, 2.8, 24.332], [4.773, 9.724, 18.775], [2.061, 8.098, 20.195], [10.021, 6.323, 18.822], [4.721, 6.296, 18.89], [-0.083, 9.803, 24.333], [6.316, 4.541, 23.9], [7.278, 8.012, 20.245], [8.737, 1.033, 19.022], [8.848, 1.789, 13.447], [5.991, 8.031, 18.546], [8.727, 6.238, 20.647], [7.564, 4.539, 22.314], [7.608, 9.786, 24.278], [4.843, 4.546, 22.51], [1.066, 8.051, 23.904], [-0.406, 1.048, 22.516], [2.112, 1.055, 20.107], [2.314, 8.057, 22.317], [3.468, 2.766, 20.624], [4.428, 9.797, 16.641], [7.564, 1.038, 22.32], [4.843, 8.049, 22.512], [8.975, 2.558, 16.94], [4.759, 2.928, 18.906], [-0.409, 8.051, 22.517], [3.728, 2.797, 22.799], [6.314, 8.041, 23.903], [6.117, 9.76, 20.413], [3.534, 1.182, 18.524], [1.064, 1.051, 23.907], [7.613, 6.285, 24.273], [8.979, 2.795, 22.801], [6.211, 2.743, 20.31], [5.167, 2.794, 24.327], [2.36, 9.802, 24.277], [3.455, 6.305, 20.62], [0.941, 2.761, 20.38], [7.359, 4.615, 20.252], [9.895, 9.707, 18.97], [9.918, 2.786, 19.002], [0.7, 1.046, 18.452], [3.468, 9.865, 20.514], [7.213, 0.952, 20.287], [2.315, 4.549, 22.314], [2.365, 6.301, 24.268], [2.362, 2.804, 24.276], [8.981, 6.295, 22.801], [6.164, 6.308, 20.447], [8.665, 7.952, 18.772], [0.977, 6.304, 20.275], [8.977, 9.798, 22.804], [6.313, 1.041, 23.904], [8.676, 9.698, 20.67], [5.171, 6.295, 24.324], [3.732, 6.298, 22.795], [8.739, 2.93, 20.673], [-0.407, 4.546, 22.516], [0.752, 8.161, 18.538], [8.627, 4.559, 18.623], [1.069, 4.548, 23.902], [3.727, 9.798, 22.802], [5.166, 9.794, 24.33], [2.314, 1.055, 22.32], [4.815, 4.673, 15.798], [4.489, 6.299, 16.859], [7.33, 3.876, 17.198], [3.47, 4.521, 18.73], [7.873, 0.887, 17.289], [3.228, 1.46, 14.922], [6.185, 0.821, 18.38], [7.336, 4.097, 13.553], [3.433, 8.044, 18.698], [4.199, 1.248, 16.611], [7.428, 8.007, 12.72], [4.728, 10.176, 13.762], [7.544, 7.44, 16.415], [6.045, 4.619, 18.616], [5.233, 2.898, 16.839], [7.051, 4.971, 15.7], [2.634, 7.75, 16.367], [9.98, 6.49, 16.825], [1.017, 2.496, 14.081], [5.666, 5.794, 11.392], [0.146, 4.442, 15.892], [9.349, 7.986, 11.382], [10.889, 0.676, 15.901], [0.113, 1.831, 12.595]]}, "run_times": ["melt and quench of 2 cells with the learned potential PET-MAD, 64 runs (168 atoms): 2,081 to 5,093 s each on 4 vCPUs (AMD EPYC, Intel Xeon).", "r²SCAN relaxation, 127 runs (168 atoms): 87 to 958 s each on 16 vCPUs (AMD EPYC, Intel Xeon).", "HSE06 single point, 4 runs (168 atoms): 447 to 773 s each on 16 vCPUs (AMD EPYC, Intel Xeon)."]}